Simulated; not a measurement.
{"material": "amorphous La₀.₆B₀.₄O₁.₅ on monolayer WS₂", "family": "amorphous insulators on monolayer channels", "design": {"channel": "WS2", "host": "La", "guest": "B", "share": 0.4, "nitrogen": 0}, "what": "one periodic stack of amorphous La₀.₆B₀.₄O₁.₅ and monolayer WS₂, with two interfaces", "formula": "La28W12B18H8O73S24", "method": "A stack is periodic, with one perfect trigonal prismatic sheet of 12 formula units between the two faces of a film of the insulator. The film was melted and quenched alone by the learned potential PET-MAD, with every mass set to 25 u, and four hydrogens on each face, which extra anions balance (two H₂O in an oxide). Restraints kept it within 21 Å, the anions apart, and each hydrogen on an anion near its face. That potential, with D3's dispersion, laid the sheet on the film and set the stack's height. Then r²SCAN+rVV10 relaxed its atoms for up to about eight steps at Γ, and r²SCAN at one other k-point lined up the sheet and the film's middle by the potentials at their atoms. The insulator's edges are medians over 6 cells of the glass alone, which PET-MAD quenched and r²SCAN relaxed. They are from PBE0 with 1/ε∞ of exact exchange, in one snapshot of PET-MAD's zero-point and 300 K vibrations. The sheet is cut from the 2H crystal, as r²SCAN+rVV10 relaxes that. Its edges are the free sheet's in HSE06, each moved as spin–orbit coupling moves r²SCAN's. The code is our DFT code, but for the crystal, the spin–orbit shifts and the glass's ε∞, which are VASP's.", "check_against_measurements": {"summary": "This method failed its check, against 20 barriers for holes by photoemission on MoS₂ and WS₂ of one or more layers. A change of insulator was 1.31 eV off (root mean square), where 0.5 was allowed and predicting no change gives 1.28. The values were 1.0 eV off, and the worst, one each of TiO₂ and ZnO, 2.5 eV. Three changes of channel on silica were 0.95 eV off, against 0.57. Six conduction edges by internal photoemission were from 0.4 eV too low to 1.4 eV too high. These figures are from before hydrogen was tethered to the anions in the melt. The channel's gap, which the barrier for electrons subtracts, is unchecked, as are the density, the permittivity and the bonds.", "properties": {}}, "caveats": ["The barriers rest on the dipoles of the film's faces, which the potential and the assumed amount of hydrogen set, and the standard errors leave that out. The potential feels no long-range field, and nothing keeps a film unpolarised. So a stack's barriers are for the film's middle, between faces whose own can differ by 2 eV. An insulator that is grown on a sheet may meet it quite differently, and its screening of the sheet's gap isn't included.", "A stack has a gap if r²SCAN gives it over 0.3 eV at its one k-point. The others are averaged in, and the mean is unsound if they are the majority.", "By our own rule, a cell is partly crystallised if its cations' strongest Bragg peak is over half a perfect crystal's. Glassy ones have 0.15 to 0.4 of it, and some lie between.", "The hybrid's gaps of these glasses can miss those of real films by about 2 eV either way. Silica's is 9.9 eV against a measured 8.9 (Afanas'ev and Stesmans, 2000).", "The quick quench leaves defects in some films, such as molecules of water, or silicon with under four anions."], "this_stack": {"electron_barrier_ev": 3.042, "hole_barrier_ev": 1.273, "r2scan_gap_at_one_k_point_ev": 2.002}, "mean_of_all_stacks": {"electron_barrier_ev": 3.421, "hole_barrier_ev": 0.895, "percent_with_a_gap": 100.0}, "partly_crystallised": false, "strongest_bragg_peak_of_the_cations": 0.264, "closest_pair_across_without_hydrogen": {"atoms": "S–O", "angstrom": 2.82}, "hydrogens_on_no_anion": 0, "oxygens_with_two_or_more_hydrogens": 1, "quench_ps": 15.9, "structure_from_learned_potential": {"lattice_angstrom": [[10.97, 0.0, 0.0], [-5.485, 9.5, 0.0], [0.0, 0.0, 24.29]], "sites_fractional": [["W", 0.1581, 0.6662, 0.0536], ["S", 0.826, 0.3334, 0.9922], ["S", 0.8233, 0.3331, 0.1197], ["W", 0.3224, 0.9979, 0.0531], ["S", 0.9911, 0.6652, 0.989], ["S", 0.9925, 0.6688, 0.117], ["W", 0.1571, 0.1654, 0.054], ["S", 0.8232, 0.8312, 0.9912], ["S", 0.8247, 0.8327, 0.1187], ["W", 0.3254, 0.4986, 0.0554], ["S", 0.9894, 0.1658, 0.9903], ["S", 0.9907, 0.1641, 0.1193], ["W", 0.4911, 0.8322, 0.0542], ["S", 0.1582, 0.4967, 0.9922], ["S", 0.1582, 0.5009, 0.1191], ["W", 0.491, 0.3329, 0.0538], ["S", 0.1574, 0.0003, 0.9886], ["S", 0.1568, 0.9988, 0.1173], ["W", 0.6569, 0.6647, 0.0551], ["S", 0.3244, 0.3332, 0.99], ["S", 0.3245, 0.3309, 0.119], ["W", 0.8237, 0.9992, 0.0547], ["S", 0.4908, 0.6646, 0.9906], ["S", 0.4911, 0.6666, 0.1196], ["W", 0.6581, 0.165, 0.0548], ["S", 0.3248, 0.8317, 0.9888], ["S", 0.3237, 0.8326, 0.1171], ["W", 0.8241, 0.4999, 0.0545], ["S", 0.4923, 0.1659, 0.9896], ["S", 0.4892, 0.1642, 0.1171], ["W", 0.9919, 0.8339, 0.0534], ["S", 0.6578, 0.4995, 0.99], ["S", 0.6572, 0.4983, 0.119], ["W", 0.9909, 0.3313, 0.0559], ["S", 0.6575, 0.9995, 0.9901], ["S", 0.6569, 0.9983, 0.1188], ["O", 0.1501, 0.5849, 0.5795], ["La", 0.1127, 0.7347, 0.8371], ["B", 0.8015, 0.6805, 0.4743], ["O", 0.1501, 0.8795, 0.7442], ["O", 0.7155, 0.8657, 0.878], ["O", 0.166, 0.1374, 0.6965], ["O", 0.8721, 0.6244, 0.8309], ["O", 0.2854, 0.7472, 0.5082], ["O", 0.4061, 0.837, 0.8058], ["O", 0.3776, 0.0891, 0.7515], ["La", 0.0878, 0.6982, 0.4438], ["O", 0.7483, 0.2309, 0.8717], ["B", 0.8028, 0.6058, 0.6933], ["O", 0.331, 0.2617, 0.269], ["O", 0.8191, 0.5942, 0.4388], ["La", 0.7073, 0.6925, 0.8129], ["La", 0.0177, 0.2862, 0.4485], ["O", 0.4201, 0.0611, 0.324], ["O", 0.9716, 0.2819, 0.7679], ["La", 0.1171, 0.6504, 0.6786], ["B", 0.2136, 0.7234, 0.5561], ["B", 0.1937, 0.1597, 0.6419], ["O", 0.8557, 0.0748, 0.5161], ["O", 0.4525, 0.3322, 0.4733], ["La", 0.15, 0.5774, 0.3065], ["La", 0.5315, 0.9114, 0.3178], ["O", 0.2768, 0.3902, 0.4564], ["La", 0.5143, 0.2031, 0.2489], ["O", 0.5919, 0.4232, 0.7982], ["La", 0.4857, 0.0748, 0.8463], ["B", 0.49, 0.777, 0.8011], ["B", 0.4563, 0.3442, 0.817], ["O", 0.7707, 0.2263, 0.4604], ["La", 0.325, 0.388, 0.5559], ["O", 0.7809, 0.7899, 0.4572], ["O", 0.8925, 0.8156, 0.274], ["La", 0.615, 0.979, 0.4941], ["La", 0.8224, 0.4068, 0.7919], ["O", 0.2611, 0.796, 0.2643], ["La", 0.4067, 0.0395, 0.5897], ["O", 0.653, 0.7776, 0.2838], ["O", 0.6467, 0.8575, 0.4051], ["La", 0.9417, 0.9182, 0.6951], ["B", 0.1182, 0.0285, 0.4268], ["O", 0.6233, 0.8564, 0.7759], ["B", 0.4009, 0.606, 0.6726], ["O", 0.5993, 0.0007, 0.5919], ["B", 0.403, 0.3976, 0.4391], ["B", 0.7461, 0.2454, 0.4069], ["O", 0.1437, 0.9442, 0.4631], ["O", 0.8249, 0.8979, 0.6106], ["O", 0.482, 0.6087, 0.529], ["O", 0.0933, 0.1372, 0.6028], ["O", 0.1431, 0.5338, 0.4076], ["O", 0.5132, 0.1249, 0.5059], ["O", 0.6127, 0.4118, 0.6011], ["B", 0.3437, 0.9123, 0.2315], ["B", 0.6653, 0.3233, 0.6172], ["O", 0.9247, 0.9349, 0.7884], ["O", 0.6699, 0.3068, 0.394], ["La", 0.824, 0.0725, 0.8218], ["B", 0.737, 0.8103, 0.4051], ["O", 0.7913, 0.7769, 0.3606], ["La", 0.8032, 0.5465, 0.3365], ["O", 0.8134, 0.2024, 0.3692], ["La", 0.1384, 0.9256, 0.2958], ["O", 0.9842, 0.4904, 0.5046], ["O", 0.9229, 0.6929, 0.6643], ["B", 0.2872, 0.9621, 0.7266], ["La", 0.9693, 0.952, 0.5329], ["La", 0.1806, 0.0926, 0.8075], ["O", 0.0409, 0.0851, 0.4454], ["O", 0.8998, 0.3943, 0.3082], ["O", 0.719, 0.6632, 0.7082], ["O", 0.4164, 0.2485, 0.8576], ["O", 0.1824, 0.0592, 0.377], ["O", 0.3519, 0.3431, 0.783], ["O", 0.7088, 0.1666, 0.2807], ["O", 0.3336, 0.9125, 0.6835], ["O", 0.2863, 0.577, 0.7035], ["O", 0.414, 0.4941, 0.6493], ["O", 0.1151, 0.5285, 0.8682], ["La", 0.6431, 0.6724, 0.603], ["La", 0.4905, 0.3436, 0.7007], ["O", 0.4403, 0.9087, 0.4167], ["O", 0.3822, 0.6623, 0.3375], ["O", 0.4833, 0.9616, 0.2258], ["O", 0.9763, 0.3438, 0.6733], ["La", 0.861, 0.1665, 0.6031], ["O", 0.2432, 0.963, 0.8604], ["B", 0.937, 0.2469, 0.7135], ["O", 0.8514, 0.1008, 0.7013], ["La", 0.2123, 0.466, 0.7927], ["O", 0.7624, 0.4702, 0.7062], ["O", 0.081, 0.3594, 0.5444], ["O", 0.5886, 0.2162, 0.6545], ["La", 0.4582, 0.5159, 0.2927], ["O", 0.3282, 0.2047, 0.6214], ["O", 0.625, 0.4469, 0.2791], ["O", 0.0817, 0.2202, 0.8557], ["La", 0.6974, 0.3843, 0.5034], ["O", 0.0663, 0.5738, 0.7653], ["O", 0.2411, 0.4659, 0.2477], ["O", 0.1913, 0.8171, 0.5834], ["O", 0.4526, 0.6428, 0.8163], ["B", 0.8078, 0.2549, 0.3146], ["O", 0.0541, 0.7136, 0.3512], ["La", 0.3881, 0.6499, 0.4331], ["O", 0.2873, 0.9967, 0.2187], ["O", 0.4714, 0.4796, 0.3946], ["O", 0.8157, 0.6723, 0.5291], ["La", 0.5761, 0.9771, 0.7036], ["O", 0.7699, 0.3261, 0.586], ["O", 0.6594, 0.1382, 0.7763], ["O", 0.9461, 0.5845, 0.2385], ["B", 0.7783, 0.7985, 0.3008], ["B", 0.0661, 0.4762, 0.5428], ["La", 0.409, 0.1024, 0.4147], ["O", 0.5046, 0.7396, 0.661], ["H", 0.2121, 0.4368, 0.2102], ["H", 0.2537, 0.2538, 0.2476], ["H", 0.894, 0.4869, 0.227], ["H", 0.9525, 0.6391, 0.206], ["H", 0.7303, 0.8574, 0.9164], ["H", 0.7825, 0.2684, 0.908], ["H", 0.132, 0.5086, 0.9053], ["H", 0.1009, 0.2325, 0.8946]]}, "structure_after_r2scan": {"lattice_angstrom": [[10.97, 0.0, 0.0], [-5.485, 9.5, 0.0], [0.0, 0.0, 24.29]], "sites_fractional": [["W", 0.1826, 0.6963, 0.0523], ["S", 0.8506, 0.3645, 0.9909], ["S", 0.8491, 0.3642, 0.1192], ["W", 0.3476, 0.0291, 0.0527], ["S", 0.0153, 0.6971, 0.9882], ["S", 0.0185, 0.6986, 0.1176], ["W", 0.183, 0.1969, 0.0537], ["S", 0.8501, 0.8636, 0.9911], ["S", 0.8502, 0.8631, 0.119], ["W", 0.3502, 0.5305, 0.0541], ["S", 0.0148, 0.1967, 0.9902], ["S", 0.0169, 0.1969, 0.1193], ["W", 0.5164, 0.863, 0.0535], ["S", 0.1834, 0.5282, 0.9893], ["S", 0.1837, 0.5324, 0.1184], ["W", 0.5162, 0.3638, 0.0534], ["S", 0.1821, 0.0313, 0.9882], ["S", 0.1831, 0.031, 0.1178], ["W", 0.682, 0.696, 0.0545], ["S", 0.3497, 0.3641, 0.9889], ["S", 0.35, 0.3634, 0.1185], ["W", 0.8487, 0.0301, 0.0548], ["S", 0.5164, 0.696, 0.9891], ["S", 0.5158, 0.6973, 0.1191], ["W", 0.6829, 0.1955, 0.0544], ["S", 0.3504, 0.8635, 0.9877], ["S", 0.3477, 0.8618, 0.1162], ["W", 0.8493, 0.5313, 0.054], ["S", 0.5171, 0.1966, 0.989], ["S", 0.514, 0.1949, 0.1174], ["W", 0.0178, 0.8648, 0.0536], ["S", 0.6828, 0.5308, 0.989], ["S", 0.6822, 0.5294, 0.1188], ["W", 0.0168, 0.364, 0.0548], ["S", 0.6834, 0.03, 0.9894], ["S", 0.6813, 0.0284, 0.1193], ["O", 0.1911, 0.5637, 0.575], ["La", 0.1038, 0.7385, 0.83], ["B", 0.8022, 0.6711, 0.4741], ["O", 0.1374, 0.8887, 0.7442], ["O", 0.7186, 0.8618, 0.88], ["O", 0.1607, 0.1414, 0.6979], ["O", 0.8614, 0.6279, 0.8286], ["O", 0.3095, 0.7465, 0.5073], ["O", 0.3833, 0.8304, 0.811], ["O", 0.3672, 0.0914, 0.7523], ["La", 0.0954, 0.693, 0.4471], ["O", 0.7275, 0.2187, 0.8751], ["B", 0.7971, 0.598, 0.693], ["O", 0.3291, 0.2477, 0.2699], ["O", 0.8234, 0.5841, 0.4401], ["La", 0.6923, 0.6878, 0.8102], ["La", 0.0134, 0.2726, 0.4479], ["O", 0.413, 0.048, 0.323], ["O", 0.9582, 0.2781, 0.7652], ["La", 0.0806, 0.6022, 0.6701], ["B", 0.2382, 0.705, 0.5558], ["B", 0.1861, 0.1503, 0.643], ["O", 0.8414, 0.0567, 0.5137], ["O", 0.4485, 0.319, 0.474], ["La", 0.1475, 0.5668, 0.3083], ["La", 0.528, 0.8968, 0.3185], ["O", 0.2734, 0.3782, 0.4563], ["La", 0.5143, 0.1919, 0.2515], ["O", 0.5806, 0.4139, 0.7989], ["La", 0.4701, 0.0768, 0.8438], ["B", 0.4688, 0.7719, 0.8054], ["B", 0.4433, 0.3432, 0.8172], ["O", 0.7724, 0.2278, 0.4625], ["La", 0.3174, 0.3803, 0.5578], ["O", 0.7819, 0.7791, 0.4549], ["O", 0.8927, 0.8034, 0.2703], ["La", 0.6013, 0.9651, 0.4938], ["La", 0.8152, 0.4053, 0.7962], ["O", 0.2665, 0.7858, 0.2648], ["La", 0.392, 0.0249, 0.5887], ["O", 0.6518, 0.7619, 0.2821], ["O", 0.6428, 0.8408, 0.4029], ["La", 0.9369, 0.9144, 0.6931], ["B", 0.1182, 0.0176, 0.4295], ["O", 0.6007, 0.8516, 0.7795], ["B", 0.3909, 0.5986, 0.6731], ["O", 0.5844, 0.9887, 0.5914], ["B", 0.3991, 0.3839, 0.4399], ["B", 0.7464, 0.2406, 0.4087], ["O", 0.1453, 0.9364, 0.4669], ["O", 0.8106, 0.8897, 0.6099], ["O", 0.4818, 0.5935, 0.5283], ["O", 0.0803, 0.1109, 0.6044], ["O", 0.1416, 0.5235, 0.4085], ["O", 0.5059, 0.1133, 0.5055], ["O", 0.6048, 0.4024, 0.6023], ["B", 0.3454, 0.9011, 0.231], ["B", 0.6549, 0.3116, 0.6178], ["O", 0.9077, 0.9329, 0.7847], ["O", 0.6668, 0.2973, 0.3934], ["La", 0.8065, 0.067, 0.8191], ["B", 0.7378, 0.7993, 0.4028], ["O", 0.7964, 0.7704, 0.3581], ["La", 0.8024, 0.5341, 0.3398], ["O", 0.8146, 0.197, 0.3714], ["La", 0.1426, 0.9145, 0.2975], ["O", 0.9979, 0.4948, 0.5112], ["O", 0.9122, 0.6874, 0.6617], ["B", 0.2746, 0.9648, 0.726], ["La", 0.9563, 0.9383, 0.5324], ["La", 0.167, 0.0958, 0.8061], ["O", 0.042, 0.0763, 0.4471], ["O", 0.8975, 0.3843, 0.3077], ["O", 0.7071, 0.6486, 0.708], ["O", 0.3982, 0.2497, 0.8591], ["O", 0.1782, 0.0429, 0.3788], ["O", 0.3434, 0.3482, 0.7826], ["O", 0.7073, 0.1525, 0.2831], ["O", 0.3215, 0.9168, 0.6833], ["O", 0.2744, 0.5693, 0.7032], ["O", 0.4047, 0.4865, 0.6503], ["O", 0.0512, 0.4997, 0.8628], ["La", 0.636, 0.6627, 0.6046], ["La", 0.4818, 0.3354, 0.7012], ["O", 0.4394, 0.9022, 0.4138], ["O", 0.3806, 0.6485, 0.3372], ["O", 0.4852, 0.9519, 0.224], ["O", 0.9726, 0.3366, 0.6695], ["La", 0.8461, 0.1506, 0.601], ["O", 0.2249, 0.9626, 0.8607], ["B", 0.9253, 0.2409, 0.7111], ["O", 0.8351, 0.0956, 0.6996], ["La", 0.1974, 0.4642, 0.7927], ["O", 0.7662, 0.4649, 0.7065], ["O", 0.0673, 0.3322, 0.5436], ["O", 0.5774, 0.2043, 0.6546], ["La", 0.4557, 0.5024, 0.2938], ["O", 0.32, 0.1963, 0.6218], ["O", 0.6261, 0.4375, 0.2794], ["O", 0.0657, 0.221, 0.8544], ["La", 0.6911, 0.3775, 0.5054], ["O", 0.0573, 0.5713, 0.7603], ["O", 0.234, 0.4469, 0.2503], ["O", 0.1962, 0.7813, 0.585], ["O", 0.433, 0.6386, 0.8215], ["B", 0.8069, 0.2452, 0.3161], ["O", 0.0554, 0.7048, 0.3534], ["La", 0.3897, 0.6347, 0.433], ["O", 0.2856, 0.982, 0.2171], ["O", 0.4677, 0.4636, 0.3945], ["O", 0.8114, 0.6642, 0.5293], ["La", 0.5595, 0.9693, 0.7029], ["O", 0.7618, 0.3164, 0.5871], ["O", 0.646, 0.1346, 0.7761], ["O", 0.9391, 0.5964, 0.2403], ["B", 0.7785, 0.785, 0.2983], ["B", 0.0778, 0.4622, 0.543], ["La", 0.4093, 0.0975, 0.4145], ["O", 0.4962, 0.7321, 0.6624], ["H", 0.1914, 0.3943, 0.2172], ["H", 0.2449, 0.237, 0.2531], ["H", 0.8783, 0.509, 0.2216], ["H", 0.9074, 0.6622, 0.2303], ["H", 0.7806, 0.8704, 0.9097], ["H", 0.7633, 0.2572, 0.911], ["H", 0.0424, 0.4589, 0.8987], ["H", 0.0887, 0.2349, 0.8931]]}, "definitions": "The barrier for holes is the channel's valence edge less the insulator's, and that for electrons is the insulator's conduction edge less the channel's. By our own rule, the glass's valence edge passes over one filled level for every 20 anions, which in oxides usually puts it 0.2 to 0.7 eV under the highest, and with nitrogen can put it further. Its conduction edge passes over up to as many empty levels that are spread over fewer than ten atoms.", "run_times": ["r²SCAN and HSE06 on the channel in our DFT code, 2 runs (3 to 12 atoms): 22 to 28 s each on 16 vCPUs (AMD EPYC, Intel Xeon).", "melt, quench and vibrations of the glass with PET-MAD, 6 runs (100 atoms): 2,052 to 2,520 s each on 4 vCPUs (AMD EPYC).", "r²SCAN relaxation of the glass in our DFT code, 6 runs (100 atoms): 241 to 827 s each on 16 vCPUs (AMD EPYC).", "levels of the glass in our DFT code, once with HSE06 and twice with dielectric-dependent PBE0, 6 runs (100 atoms): 228 to 467 s each on 16 vCPUs (AMD EPYC).", "melt and quench of the film with PET-MAD, 16 runs (127 atoms): 1,413 to 3,578 s each on 4 vCPUs (AMD EPYC).", "relaxation of the sheet on the film with PET-MAD and D3, 16 runs (163 atoms): 256 to 746 s each on 4 vCPUs (AMD EPYC, Intel Xeon).", "r²SCAN+rVV10 relaxation of the stack in our DFT code, 16 runs (163 atoms): 65 to 200 s each on 16 vCPUs (AMD EPYC)."]}